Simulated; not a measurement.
{"formula": "Ba2La3S6", "space_group": "C2/m", "property": "electric field gradients and quadrupole couplings", "method": {"name": "r²SCAN+rVV10", "program": "dft", "known_error": "In our tests on 74 crystals, 83 quadrupole couplings of various elements lay typically 10% from the measured ones, and within 25% four times in five, though small ones can be far off."}, "notes": ["The gradients are for atoms at rest. Vzz is the tensor's principal value of largest size. A coupling is the size of eQVzz/h, for the isotope's tabulated quadrupole moment Q (Stone, IAEA, INDC(NDS)-0833, 2021). A site's number counts its element's sites in the structure's order."], "caution": "Some of these results are doubtful; see the notes after them.", "structure": {"cell": {"a": 7.354, "b": 12.701, "c": 7.646, "beta": 108.44}, "sites": [["Ba", "4g", 0, 0.1679, 0], ["La", "2c", 0, 0, 0.5], ["La", "4h", 0, 0.337, 0.5], ["S", "4i", 0.253, 0, 0.2767], ["S", "8j", 0.2355, 0.1699, 0.7177]], "relaxed_in": "r²SCAN+rVV10", "starting_structure": "a guess, made by putting other elements into a known structure and scaling its cell"}, "values": {"sites": {"Ba": {"Vzz_1e21_V_per_m2": -6.14, "asymmetry": 0.02, "isotope": "137Ba", "quadrupole_coupling_size_MHz": 35.1, "highest_NQR_line_MHz": 17.5}, "La1": {"Vzz_1e21_V_per_m2": 4.57, "asymmetry": 0.82, "Vzz_axis": "at 77° to its shortest bond (to S)", "isotope": "139La", "quadrupole_coupling_size_MHz": 22.8, "highest_NQR_line_MHz": 4.52}, "La2": {"Vzz_1e21_V_per_m2": 3.95, "asymmetry": 0.14, "Vzz_axis": "along c", "isotope": "139La", "quadrupole_coupling_size_MHz": 19.7, "highest_NQR_line_MHz": 4.21}, "S1": {"Vzz_1e21_V_per_m2": -0.55, "asymmetry": 0.76, "isotope": "33S", "quadrupole_coupling_size_MHz": 0.919, "highest_NQR_line_MHz": 0.501}, "S2": {"Vzz_1e21_V_per_m2": -0.56, "asymmetry": 0.47, "isotope": "33S", "quadrupole_coupling_size_MHz": 0.937, "highest_NQR_line_MHz": 0.485}}}, "ground_state": {"method": "r²SCAN+rVV10", "program": "dft", "energy_above_hull_meV_per_atom": 73, "magnetic_order": "none"}, "notes_on_the_results": {"notes": ["At Ba, S1 and S2, a coarser mesh of k-points may change the gradient by up to a quarter, or by 0.04 × 10²¹ V/m² where it is small.", "Where the asymmetry is near 1, Vzz's sign and axis say little."]}, "run_times": {"this_property": ["r²SCAN+rVV10 single point with electric field gradients, 2 runs (11 atoms): 18 s (256 k-points) and 40 s (576 k-points) on 16 vCPUs (Intel Xeon)."]}}